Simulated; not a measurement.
{"formula": "NaLa2PtO6", "space_group": "P2_1/c", "property": "plasma frequency and Fermi velocity", "method": {"name": "r²SCAN", "program": "The DFT code and BoltzTraP2 26.3.1", "known_error": "In our tests on 28 metals, its plasma frequencies missed the measured ones by 13% in the median and were mostly too high, most of all in the magnets Fe and FeSn, at 1.7 and 2.6 times the measured."}, "notes": ["BoltzTraP2 interpolated the bands from 588 irreducible k-points. The sums over the Fermi surface are at 300 K, without spin–orbit coupling. The plasma frequency is Drude's, unscreened. All electrons are taken to have one mean free path λ, which isn't calculated. Correlations that make electrons heavier are left out.", "These are the figures of the magnetic order that is given, and can change much with that order.", "The remaining notes are on the crystal's structure and ground state.", "Without a U, r²SCAN can turn an insulating oxide or halide with moments into a metal.", "The magnetic orders were compared without spin–orbit coupling, which is strong on Pt, and can change which is lowest.", "r²SCAN can give a metal moments that are too large, or that the real one lacks, and can choose the wrong order."], "caution": "The crystal's structure or ground state is in some doubt; see the notes after the results.", "structure": {"cell": {"a": 5.6, "b": 5.97, "c": 9.722, "beta": 124.45}, "sites": [["Na", "2a", 0, 0, 0], ["La", "4e", 0.2293, 0.0678, 0.7474], ["Pt", "2d", 0.5, 0, 0.5], ["O", "4e", 0.1552, 0.178, 0.4483], ["O", "4e", 0.2761, 0.7177, 0.4433], ["O", "4e", 0.3687, 0.039, 0.2656]], "relaxed_in": "r²SCAN", "starting_structure": "a calculated one from the Alexandria database"}, "values": {"plasma_frequency_eV": 0.41, "rms_fermi_velocity_1e5_m_per_s": 0.62, "resistivity_times_mean_free_path_1e-16_ohm_m2": 208, "lowest_plasma_frequency_eV": 0.32, "highest_plasma_frequency_eV": 0.51, "resistivity_times_mean_free_path_along_best_axis_1e-16_ohm_m2": 144, "resistivity_times_mean_free_path_along_worst_axis_1e-16_ohm_m2": 313, "spin_polarisation_of_current_percent": -97}, "ground_state": {"method": "r²SCAN", "program": "dft", "energy_above_hull_meV_per_atom": 2, "magnetic_order": "ferromagnetic", "kind_of_order_is_decided_in_this_method": false}, "notes_on_the_results": {"notes": ["The plasma frequency is 0.51 eV along b, 0.38 at 13° from the normal to the ab plane and 0.32 at 13° from a, with a root mean square of 0.41.", "The resistivity times λ is 144 × 10⁻¹⁶ Ω m² along b, 234 at 4° from the normal to the ab plane and 313 at 4° from a, with a harmonic mean of 208.", "The mean plasma frequency is 0.05 eV for the majority spin and 0.41 eV for the minority spin, which add in squares. In these sums the two spins have 0.00 and 0.22 states per eV and atom. With one relaxation time, the current's spin polarisation is 97%, in favour of the minority spin.", "The remaining notes are on the crystal's structure and ground state.", "The magnetic order is undecided, since the lowest states are too close to rank with confidence.", "Spin–orbit coupling takes the ground state's largest spin moment from 0.32 to 0.22 μB."]}, "run_times": {"this_property": ["r²SCAN single point with band energies, 5 runs (20 atoms, 384 k-points, spin-polarised): from 25 s (bands at 88 k-points) to 1.7 min (bands at 320 k-points) on 16 vCPUs, summing to 6.5 min.", "BoltzTraP2, band interpolation and Boltzmann transport, 3 runs (20 atoms): from 4 s (11 bands, 588 irreducible k-points) to 5 s (11 bands, 226 irreducible k-points) on 4 vCPUs (AMD EPYC), summing to 14 s.", "Together these used 1.7 vCPU-hours."]}}